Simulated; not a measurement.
{"formula": "Nb5GaSn2", "space_group": "I4/mcm", "property": "dilute substitutional solute", "of": {"solute": "La"}, "method": {"name": "r²SCAN supercell, relaxed in a fixed cell and corrected for its strain", "program": "dft", "known_error": "In pure non-magnetic metals, plain r²SCAN missed 22 measured heats of solution by 0.13 eV on average and up to 0.5, 32 changes of volume by 0.6 Å³ and up to 3.8, with transition metals' the worst, and 18 bindings with a vacancy by 0.07 eV and up to 0.2, and all three heats at saturation were 0.3 to 0.7 eV too high; no compound was checked."}, "notes": ["One atom of La took the place of one of Nb or Sn or Ga in a supercell of 48 atoms that repeats every 10.7 Å, and the atoms were relaxed in the fixed cell. Each of four unlike sites was calculated.", "An element's sites are numbered in the order in which the structure lists them.", "The values leave out spin–orbit coupling."], "caution": "Some of these results are doubtful; see the notes after them.", "values": {"replaces": "Nb", "site": ["Nb", "16k", 0.0711, 0.217, 0], "heat_of_solution_from_its_element_eV": 1.33, "chemical_potential_of_the_replaced_atom_for_that_heat_from_its_element_eV": -0.39, "heat_of_solution_at_saturation_eV": 3.1, "change_of_volume_Å3_per_solute_atom": 17.4}, "structure": {"cell": {"a": 10.676, "c": 5.154}, "sites": [["Nb", "4b", 0, 0.5, 0.25], ["Nb", "16k", 0.0711, 0.217, 0], ["Ga", "4a", 0, 0, 0.25], ["Sn", "8h", 0.1685, 0.6685, 0]], "relaxed_in": "r²SCAN", "starting_structure": "a measured one from the Crystallography Open Database"}, "ground_state": {"method": "r²SCAN", "program": "dft", "energy_above_hull_meV_per_atom": 0, "magnetic_order": "none"}, "notes_on_the_results": {"notes": ["Its heat of solution on Nb2 is 1.33 eV, counted from double hcp La (space group P6_3/mmc). That is for the growth of the host that favours the solute most, with a chemical potential, counted from the element at 0 K, of −0.39 eV for Nb, in equilibrium with elemental Sn and solid Nb₃Ga₂ from the Materials Project. The heat would be 1.64 eV on Nb1, 2.94 eV on Sn and 4.38 eV on Ga, in the growth that favours each. So those differences needn't be site preferences. The La prefers the site of Nb2 to that of Sn by 1.96 eV where the host is grown poorest in Nb, the site of Nb2 to that of Sn by 1.41 eV where it is poorest in Sn, and the site of Nb2 to that of Sn by 1.79 eV where it is poorest in Ga. At saturation the heat on Nb2 is 3.10 eV, with chemical potentials, counted from the elements at 0 K, of −1.56 eV for La and −0.18 eV for Nb, in equilibrium with solid Nb₃Sn from the Materials Project, solid Nb₃Ga₂ from the Materials Project and solid La₂Sn₃ from the Materials Project. The higher the heat at saturation, the less dissolves.", "With the La on Nb2, relaxing moves the nearest atoms: 2 Ga by 0.06 Å outwards; 4 Sn by 0.02 to 0.23 Å outwards; 3 Nb by 0.14 Å outwards on average. The La ends 0.17 Å off the site, and as nearest neighbours has 4 Sn at 2.92 to 3.10 Å, 2 Ga at 2.93 Å and 8 Nb at 3.14 to 3.49 Å. By the cell's stress and the host's bulk modulus, each atom of La would swell the crystal by 17.4 Å³, or 95% of a mean atom's volume. For the fixed cell's strain, 0.12 eV has been taken off its energy there. For a large misfit, larger cells changed the heats by up to 0.2 eV in our three tests, and may change them by more. This state has no moments, and no run started with one on the solute.", "On Nb1 the La would change the volume by +14.5 Å³, and has 2 Nb at 2.61 Å and 4 Sn at 2.96 Å. On Sn it would change the volume by +7.7 Å³, and has 10 Nb at 2.69 to 3.12 Å. On Ga it would change the volume by +17.0 Å³, ends 0.67 Å off the site, and has 6 Nb at 2.68 to 3.04 Å and 2 Ga at 2.80 Å.", "No site between the atoms was calculated. Each cell was relaxed again after the La had been pushed 0.3 Å off its place, so that no symmetry could hold it. That lowered the cell's energy by 0.19 eV for the lone La on Ga, and the results above are for that form. A lower form may still have been missed. Zero-point motion and the entropy of vibrations are left out."]}, "run_times": {"this_property": ["Choice of a supercell: 3 s on 16 vCPUs (AMD EPYC).", "r²SCAN single point, 14 runs: from 33 s (48 atoms, 16 k-points, spin-polarised) to 8.3 min (48 atoms, 200 k-points) on 16 vCPUs, summing to 29 min.", "r²SCAN relaxation in a fixed cell, 13 runs (48 atoms, 16 k-points): from 17 s (4 steps) to 92 s (11 steps) on 16 vCPUs, summing to 9.2 min.", "Together these used 10 vCPU-hours.", "Its runs, timed or not, include those on the perfect crystal, but not any shared ones behind its elements' energies and its competing phases."]}}